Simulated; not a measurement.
{"formula": "MnNi3", "space_group": "Pm-3m", "property": "dilute substitutional solute", "of": {"solute": "Cu"}, "method": {"name": "r²SCAN supercell, relaxed in a fixed cell and corrected for its strain", "program": "dft", "known_error": "In pure non-magnetic metals, plain r²SCAN missed 22 measured heats of solution by 0.13 eV on average and up to 0.5, 32 changes of volume by 0.6 Å³ and up to 3.8, with transition metals' the worst, and 18 bindings with a vacancy by 0.07 eV and up to 0.2, and all three heats at saturation were 0.3 to 0.7 eV too high; no compound was checked; no magnet was checked in this functional."}, "notes": ["One atom of Cu took the place of one of Ni or Mn in a ferromagnetic supercell of 64 atoms that repeats every 10.0 Å, and the atoms were relaxed in the fixed cell. Each of two unlike sites was calculated.", "The remaining notes are on the crystal's structure and ground state.", "r²SCAN can give a metal moments that are too large, or that the real one lacks, and can choose the wrong order."], "structure": {"cell": {"a": 3.549}, "sites": [["Mn", "1a", 0, 0, 0], ["Ni", "3c", 0, 0.5, 0.5]], "relaxed_in": "r²SCAN", "starting_structure": "a measured one from the Crystallography Open Database"}, "values": {"replaces": "Ni", "heat_of_solution_from_its_element_eV": 0.14, "chemical_potential_of_the_replaced_atom_for_that_heat_from_its_element_eV": -0.11, "heat_of_solution_at_saturation_eV": 0.14, "change_of_volume_Å3_per_solute_atom": 1.2, "solute_moment_μB": 0.1}, "ground_state": {"method": "r²SCAN", "program": "dft", "energy_above_hull_meV_per_atom": 0, "magnetic_order": "ferromagnetic"}, "notes_on_the_results": {"notes": ["Its heat of solution on Ni is 0.14 eV, counted from fcc Cu (space group Fm-3m). That is for the growth of the host that favours the solute most, with a chemical potential, counted from the element at 0 K, of −0.11 eV for Ni, in equilibrium with solid MnNi from the Materials Project. The heat would be 0.47 eV on Mn, in the growth that favours each. So those differences needn't be site preferences. The Cu prefers the site of Ni to that of Mn by 0.67 eV where the host is grown poorest in Ni, and the site of Ni to that of Mn by 0.22 eV where it is poorest in Mn. None of the compounds of Cu that were calculated would form first in that growth, so the heat at saturation is the same. The higher the heat at saturation, the less dissolves.", "With the Cu on Ni, relaxing moves the nearest atoms: 4 Mn by 0.02 Å outwards; 8 Ni by 0.01 Å outwards. The Cu stays on the site, and as nearest neighbours has 8 Ni at 2.51 Å and 4 Mn at 2.53 Å. By the cell's stress and the host's bulk modulus, each atom of Cu would swell the crystal by 1.2 Å³, or 11% of a mean atom's volume. The Cu has a moment of 0.13 μB, along the host's. It changes the crystal's net moment by −0.51 μB.", "On Mn the Cu would change the volume by −1.6 Å³, has next to no moment, and has 12 Ni at 2.49 Å.", "No site between the atoms was calculated. Each cell was relaxed again after the Cu had been pushed 0.3 Å off its place, so that no symmetry could hold it. That gained no more than 0.02 eV. A lower form may still have been missed. Zero-point motion and the entropy of vibrations are left out."]}, "run_times": {"this_property": ["Choice of a supercell: 3 s on 16 vCPUs (AMD EPYC).", "r²SCAN single point (4 atoms, 3,456 k-points, spin-polarised): 11 s on 4 vCPUs (AMD EPYC).", "r²SCAN single point, 2 runs (4 atoms, 3,456 k-points, spin-polarised): 12 to 13 s each on 4 vCPUs (AMD EPYC).", "r²SCAN single point, 6 runs (64 atoms, spin-polarised): from 29 s (3×3×3 k-mesh) to 3.2 min (6×6×6 k-mesh) on 16 vCPUs (AMD EPYC), summing to 7.8 min.", "r²SCAN relaxation in a fixed cell, 6 runs (64 atoms, 3×3×3 k-mesh, spin-polarised): from 35 s to 4.8 min (both of those: 4 steps) on 16 vCPUs (AMD EPYC), summing to 13 min.", "Together these used 5.5 vCPU-hours.", "Its runs, timed or not, include those on the perfect crystal, but not any shared ones behind its elements' energies and its competing phases."]}}